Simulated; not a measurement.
{"formula": "CrMnRu4Ga2", "space_group": "P4/mmm", "property": "Mössbauer parameters", "of": {"nucleus": "99Ru"}, "method": {"name": "r²SCAN", "program": "dft", "known_error": "In our tests its isomer shifts missed 11 measured ones by 0.06 mm/s on average, of a range of 1.9."}, "notes": ["The parameters are for atoms at rest. Velocities are for the γ ray of 89.4 keV. The coupling is eQVzz, for the excited level's tabulated quadrupole moment Q of +231 mb (Stone, IAEA, INDC(NDS)-0833, 2021).", "The hyperfine field rests on the calculated magnetic order, leaves out its orbital and dipolar parts, which can be as large, and isn't given as a value. In our tests on two oxides, with parallel spins, it was 0.9 and 2.9 times the measured one.", "The isomer shift is against Ru metal, from the density at the nucleus by a straight line that is fitted to the measured shifts of 11 sites. Four of those are complex ions, which we calculated in salts of our own choice. We haven't compared this nucleus's calculated couplings with measured ones.", "The gradients are those of the magnetic state, whose order, uneven filling of the orbitals or slight distortion can give a site a gradient or an asymmetry that the structure's symmetry forbids.", "A range runs over a site's atoms, which the magnetic state makes differ.", "The remaining notes are on the crystal's structure and ground state.", "r²SCAN can give a metal moments that are too large, or that the real one lacks, and can choose the wrong order."], "caution": "The crystal's structure or ground state is in some doubt; see the notes after the results.", "structure": {"cell": {"a": 4.224, "c": 5.948}, "sites": [["Cr", "1a", 0, 0, 0], ["Mn", "1d", 0.5, 0.5, 0.5], ["Ru", "4i", 0, 0.5, 0.2522], ["Ga", "1b", 0, 0, 0.5], ["Ga", "1c", 0.5, 0.5, 0]], "relaxed_in": "r²SCAN", "starting_structure": "a calculated one from the Open Quantum Materials Database"}, "values": {"sites": {"Ru": {"isomer_shift_mm_per_s": -0.33, "quadrupole_coupling_mm_per_s": {"from": 0.03, "to": 0.09}, "Vzz_1e21_V_per_m2": {"from": 0.43, "to": 1.16}, "asymmetry": {"from": 0.11, "to": 0.67}, "contact_hyperfine_field_T": null}}}, "ground_state": {"method": "r²SCAN", "program": "dft", "energy_above_hull_meV_per_atom": 0, "magnetic_order": "antiferromagnetic"}, "notes_on_the_results": {"notes": ["At Ru the calculation gives a contact hyperfine field of size 0.6 to 3.0 T.", "By Löwdin's projections, Ru's d orbitals hold 7.42 electrons, and dxy + dx²−y² − (dxz + dyz)/2 − dz² is +0.03, with z along the axis of Vzz. These counts move charge from anions to cations, so they compare only between sites with like neighbours, and to about 0.03 electron. A positive imbalance makes Vzz more positive, but uneven p orbitals, which aren't counted, often outweigh it.", "The remaining notes are on the crystal's structure and ground state.", "In its magnetic order, a distortion shifts atoms by up to 0.01 Å, which is averaged out in the structure that is given."]}, "run_times": {"this_property": ["r²SCAN single point with electric field gradients, 2 runs (16 atoms, spin-polarised): 59 s (420 k-points) and 1.8 min (880 k-points) on 16 vCPUs (AMD EPYC).", "r²SCAN single point (16 atoms, 432 k-points, spin-polarised): 84 s on 16 vCPUs (AMD EPYC).", "Together these used 66 vCPU-minutes."]}}